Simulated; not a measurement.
{"formula": "BaCa5Te6", "space_group": "C2/m", "property": "point defect", "of": {"defect": "interstitial H"}, "method": {"name": "r²SCAN+rVV10 supercell at one k-point, searched from several starting structures in PBEsol, corrected for its size, and set against HSE06's band edges", "program": "VASP 6.6.1, with our DFT code for the band edges and the permittivity, and pydefect 0.10.1 for the correction", "known_error": "Hydrogen's levels were 0.07 eV from measured ones on average in eight semiconductors; formation energies were 0.5 eV off for Schottky and Frenkel pairs, nearly all in halides, and a like calculation of neutral oxygen vacancies was 0.8 eV off."}, "notes": ["Charges from +1 to −1 were calculated, in a supercell of 48 atoms whose images lie 12.1 Å apart. There, at one mean-value k-point, away from Γ, VASP relaxed twelve defect structures with PBEsol, and then, with r²SCAN+rVV10, the best at each charge that the defect held. A relaxation stops, often at its first step in the second functional, once it is predicted to gain under 4 meV more in the first or 8 meV in the second, and that gain is counted. One that runs out of steps may have up to 50 meV left. The size correction (after Kumagai and Oba) uses a static permittivity of 11.7 to 12.0 by axis.", "H₂ is taken as no richer than at 1000 K and 1 bar, and all else is at 0 K.", "Only its likeliest places were calculated, so a lower one may have been missed. Only the nearest neighbours are listed, so longer bonds may be left out.", "The remaining notes are on the crystal's structure and ground state.", "The gap in r²SCAN+rVV10 is typically 20 to 30% too narrow, by our tests.", "With spin–orbit coupling a gap in r²SCAN+rVV10 is usually too narrow, so it needn't be nearer the real one than the gap without."], "values": {"host_band_gap_eV": 2.26, "stable_charges": [1, -1], "transition_levels": [{"charges": "+1/-1", "above_valence_band_eV": 1.06, "below_conduction_band_eV": 1.2}], "formation_energy_with_fermi_level_at_valence_band_top_eV": {"+1": 1.0, "-1": 3.12}, "formation_energy_with_fermi_level_in_mid_gap_eV": 1.99, "growth_for_these_energies": {"favours_the_defect": "most", "chemical_potentials_from_elements_at_0_K_eV": {"H": -0.71}, "in_equilibrium_with": ["H₂ gas at 1000 K and 1 bar"]}}, "structure": {"cell": {"a": 7.926, "b": 13.724, "c": 7.918, "beta": 109.57}, "sites": [["Ba", "2a", 0, 0, 0], ["Ca", "2d", 0, 0.5, 0.5], ["Ca", "4g", 0, 0.3323, 0], ["Ca", "4h", 0, 0.1632, 0.5], ["Te", "4i", 0.2622, 0, 0.7416], ["Te", "8j", 0.2391, 0.3257, 0.7414]], "relaxed_in": "r²SCAN+rVV10", "starting_structure": "a calculated one from the Alexandria database"}, "ground_state": {"method": "r²SCAN+rVV10", "program": "our DFT code", "energy_above_hull_meV_per_atom": 25, "magnetic_order": "none"}, "notes_on_the_results": {"notes": ["Aligned by the mean electrostatic potential, HSE06's valence-band top lies 0.24 eV below r²SCAN+rVV10's, and its conduction-band bottom 0.18 eV above r²SCAN+rVV10's, whose gap is 1.84 eV with the supercell's settings. These values leave out spin–orbit coupling, which narrows the ground state's gap by 0.26 eV. Unless it is said below, a deep level stays put while those edges move, so its depth changes by that edge's shift.", "The level (+1/−1) takes more than one electron at once (negative U), and there the charge 0 lies 0.23 eV higher with its hole self-trapped (and its self-interaction taken out).", "At a charge of +1, it has 1 Te at 1.73 Å. At a charge of −1, it has 3 Ca at 2.39 to 2.49 Å and 1 Ba at 2.63 Å.", "The following capture's numbers are only for information, and aren't settled, since one of its two states is never stable. At a charge of 0 the defect can capture an electron from the conduction-band bottom, which frees 1.43 eV. The atoms then move, by 4.8 amu^½ Å in mass-weighted distance, and give 0.77 eV to phonons, so the emission peaks at 0.66 eV. Of that relaxation, 0.11 eV is the correction for the cell's size, mostly for the ions' polarisation beyond it. The motion and its forces are only those within the cell. By the forces that set off that motion, the phonons' mean energy is 58 meV, and so the Huang–Rhys factor is 13. That makes the band 0.50 eV wide at half its height in the cold, and 0.56 eV at 300 K. The two states' parabolas cross 0.14 eV up, which is the classical barrier to capture without light. Any error in HSE06's gap passes into these energies. This capture is at the level (0/−1), 0.83 eV above the valence-band top and 1.43 eV below the conduction-band bottom. That isn't among the levels above, since the state at a charge of 0 misses being stable by 0.23 eV where it comes nearest. In that state the hole traps itself. 33% of its orbital is on one Te, with 23% on one H nearby. The Te's 5 bonds to Ca, of 3.04 to 3.23 Å, lengthen by between 0.04 and 0.07 Å, and its bond to Ba, of 3.38 Å, lengthens by 0.04 Å. Of the atoms that hold it, one H and one Te close from 3.10 to 2.39 Å.", "With the Fermi level at the valence-band top, the formation energy is 2.29 eV at a charge of 0. By these runs that charge is never stable."]}, "run_times": {"this_property": ["Our DFT code, r²SCAN single point, 2 runs (12 atoms): 14 s (3×3×3 k-mesh) and 36 s (96 k-points) on 4 vCPUs (AMD EPYC).", "Our DFT code, r²SCAN single point with band energies, 2 runs (12 atoms, 3×3×3 k-mesh): 14 s (bands at 52 k-points) and 16 s (bands at 80 k-points) on 16 vCPUs (AMD EPYC).", "Our DFT code, r²SCAN single point with band energies (12 atoms, 3×3×3 k-mesh, bands at 26 k-points): 26 s on 4 vCPUs (AMD EPYC).", "Our DFT code, HSE06 single point with band energies, 2 runs (12 atoms, 3×3×3 k-mesh): 2.3 min (bands at 1 k-point) and 3.0 min (bands at 3 k-points) on 16 vCPUs (Intel Xeon).", "Our DFT code, r²SCAN single point with band energies (12 atoms, 60 k-points, bands at 4 k-points): 8 s on 4 vCPUs (AMD EPYC).", "Our DFT code, r²SCAN DFPT Γ-point phonons, permittivity and Born charges with their ground state (12 atoms, 36 k-points, further k-points of its own for the field's response): 2.3 min on 16 vCPUs (Intel Xeon).", "pydefect, finite-size charge corrections, 18 runs: 1 to 2 s each on 4 vCPUs, summing to 28 s.", "Its runs, timed or not, include those on the perfect crystal, and any on an element, but not those behind its hull of competing phases."]}}